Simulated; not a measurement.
{"film": "amorphous silicon oxycarbide with 9% C and no H", "guest": "Sc", "charge": "+1", "method": "Plane-wave PAW DFT in our DFT code, at Γ, in fixed periodic cells with one added atom of the guest. Many starts were proposed by a learned potential, and r²SCAN found every structure here, with a cutoff of 330 eV, coarse grids and a held total spin. Energies are single points at those structures, with a free spin and the program's search for lower electronic states, in r²SCAN, r²SCAN+rVV10 and PBEsol at 570 eV, and in HSE06 and DD-PBE0 at 510 eV. (The cutoffs are smooth, and the program's warnings quote their upper ends, 10% higher.) Another method may prefer another site, spin or path than r²SCAN's. DD-PBE0 is PBE0 with 1/ε∞ of exact exchange, here 0.39. A full shell with a wide gap was tested for a magnetic state only in r²SCAN. There is no spin–orbit coupling, and no thermal or zero-point term. A cell's highest filled and lowest empty Kohn–Sham levels are given where they lie at the guest, shifted for its images, which can put them outside the gap.", "cells": "The film is modelled by 5 periodic cells, with no surface, which were chosen from 12 for a low energy and a wide gap. Each was built from chosen groups, with no dangling bond, by Wooten, Winer and Weaire's bond switching on our own rough springs, at a chosen 2.3 g/cm³, so its chemistry is assumed, and a deposited film has more defects. The learned potential PET-MAD-S 1.6 then relaxed each, with or without a brief anneal, and kept whichever of 50 or more local disturbances lowered it, and r²SCAN+rVV10 relaxed it to zero stress. This record uses 3 of them.", "check_against_measurements": "This film and charge haven't been checked. In the method's main check, which it missed, singly charged ions' barriers in SiO₂ and As₂Se₃ were about a quarter too low. Six looser comparisons were from 56% too low to 31% too high, and four disputed or doubtful measurements were missed by factors of 2 to 9.", "known_errors": "Cells' barriers scatter by a median 21% of their mean. A missed chain leaves a barrier too high, and a missed site too low. Searched twice as hard from another seed, 11 barriers under 2.8 eV moved by a mean of 7% (37% at worst). Higher ones are usually too high: 11 moved by a mean of 12% (39% at worst), mostly downwards. The RPA, at r²SCAN's structures, differed from 113 full shells' barriers by a mean of 4%, and VASP's r²SCAN from 14 barriers by 1%. In cells four times as large, 9 barriers at charge +1 moved by a mean of 1.4%, and 3 other saddles weren't found again. Real films have rarer and deeper traps, and other defects, than a few small cells do.", "film_alone": {"atoms_in_a_cell": {"Si": 42, "C": 10, "O": 64}, "density_g_per_cm3": 2.38, "r²SCAN_permittivity_at_Γ_as_a_median_of_three_cells": {"static": 4.67, "optical": 2.57}, "gap_at_Γ_eV": {"r²SCAN": 5.34, "r²SCAN+rVV10": 5.29, "PBEsol": 4.69, "HSE06": 6.15, "DD-PBE0": 8.11}}, "definitions": "A cell's barrier is the highest top on the lowest chain of hops found that takes the guest from its lowest site to a site at least 10 Å away, and counts from the lowest site. The search, in r²SCAN, pulled the guest from the low sites in many directions, ran elastic bands between some of them, converged the saddles that mattered, and relaxed to both sides of each. The other methods were run only at the first site and r²SCAN's one or two highest tops, so they can miss their own highest. It's that atom's own barrier, with no field and no other defect. The charge is the whole cell's, and the barrier has no correction for its images. The film's strain energy is that of its atoms as they stand, with the guest taken away, over the untouched film. Its lasting change compares the last site with the first, each emptied and relaxed. Two of the film's atoms count as bonded up to 0.33 Å over their covalent radii's sum, unless both are Si, Ge, B or P and they share two or more N, O or C neighbours. A bond is listed as broken or made only if their distance also changes by over 0.5 Å, and a metal's contacts with metals, Si or Ge aren't listed.", "this_charge's_mean_energy_over_the_stablest_at_mid-gap_eV": {"r²SCAN": 0.0, "HSE06": 0.0}, "mean_barrier_eV": {"r²SCAN": 3.76, "r²SCAN+rVV10": 3.78, "PBEsol": 3.49, "HSE06": 3.87, "DD-PBE0": 4.19}, "methods_spread_percent_of_r²SCAN's": 19, "methods_agree_on_the_cells'_order": true, "rates": {"about": "log₁₀ of the rate a second of such a move, from each method's mean barrier, with an assumed prefactor of 10¹³ a second, no field, and the film and the charge unchanged. An error of 0.2 eV is 1.5 powers of ten at 400 °C.", "100 °C": {"r²SCAN": -37.8, "r²SCAN+rVV10": -38.1, "PBEsol": -34.1, "HSE06": -39.3, "DD-PBE0": -43.6, "r²SCAN's_slowest_and_fastest_cells": [-38.4, -36.5]}, "400 °C": {"r²SCAN": -15.2, "r²SCAN+rVV10": -15.3, "PBEsol": -13.1, "HSE06": -16.0, "DD-PBE0": -18.4, "r²SCAN's_slowest_and_fastest_cells": [-15.5, -14.4]}}, "by_cell": {"cell 1": {"search": "8 paths that a learned potential proposed, 450 pulls (58 of them drawing together atoms of the film that had lost a bond) and 17 bands met 192 sites and 60 converged saddles, in 17,652 force calls, of which the last 7,369 gained little or nothing.", "barrier_eV": {"r²SCAN": 3.8, "r²SCAN+rVV10": 3.77, "PBEsol": 3.49, "HSE06": 3.91, "DD-PBE0": 4.24}, "r²SCAN": {"lowest_site": {"film's_bonds_changed": {"broken": {"Si–O": 2}, "made": {"Si–Si": 1}}, "neighbours_Å": "O 1.83, O 1.84, O 2.15", "guest's_Bader_charge_e": 2.09, "cell's_moment_μB": 0, "lowest_empty_level": {"over_the_film's_valence_edge_eV": 3.04, "share_on_the_guest": 0.81}, "film's_strain_energy_eV": 7.54, "atoms_within_3.6_Å_of_the_guest_xyz": "O -1.28 -0.55 1.20; O 1.29 0.54 1.20; O -1.32 1.29 -1.09; Si -2.24 0.56 -2.31; Si -1.75 2.76 -0.33; Si 1.93 0.24 2.68; O -0.32 3.31 0.20; Si -2.13 -0.52 2.59; O -1.25 -0.31 -3.21; O -2.56 2.21 0.96"}, "highest_top": {"distance_from_the_lowest_site_Å": 2.9, "film's_bonds_changed_since_then": {"made": {"Si–O": 1}}, "neighbours_Å": "O 1.81, O 2.14, O 2.31, O 2.51", "guest's_Bader_charge_e": 2.05, "cell's_moment_μB": 0, "highest_filled_level": {"over_the_film's_valence_edge_eV": 0.56, "share_on_the_guest": 0.05}, "lowest_empty_level": {"over_the_film's_valence_edge_eV": 2.44, "share_on_the_guest": 0.87}, "film's_strain_energy_eV": 8.29, "atoms_within_3.6_Å_of_the_guest_xyz": "O -0.77 1.56 -0.48; O -0.49 0.66 1.97; O -2.25 -0.48 -0.08; O 1.17 2.11 0.69; Si -0.82 2.16 1.11; O -1.44 -2.23 -1.99; Si -2.73 -1.47 -1.30; Si -3.15 1.09 0.49; O 1.07 -3.25 -0.72"}, "hops": [{"top_eV": 3.8, "neighbours_at_the_top_Å": "O 1.81, O 2.14, O 2.31, O 2.51", "next_site_eV": 1.98, "neighbours_there_Å": "O 1.86, O 1.96, O 2.14, O 2.32, Si 2.58", "guest_moves_Å": 4.1, "film's_largest_move_Å": 1.3, "lesser_sites_passed": 1}, {"top_eV": 3.74, "neighbours_at_the_top_Å": "O 1.97, O 2.02, O 2.26, Si 2.44", "next_site_eV": 2.28, "neighbours_there_Å": "O 2.09, O 2.09, C 2.24, Si 2.48, O 2.73, C 3.01", "guest_moves_Å": 2.1, "film's_largest_move_Å": 1.4, "lesser_sites_passed": 1}, {"top_eV": 3.35, "neighbours_at_the_top_Å": "O 2.15, O 2.22, O 2.27, O 2.34, C 2.47, Si 2.54, O 2.91", "next_site_eV": 2.65, "neighbours_there_Å": "O 2.25, O 2.36, C 2.45, O 2.45, Si 2.50, O 2.60", "guest_moves_Å": 1.6, "film's_largest_move_Å": 0.9}, {"top_eV": 3.12, "neighbours_at_the_top_Å": "O 2.01, O 2.05, O 2.11, Si 2.35, C 2.54, O 2.93", "next_site_eV": 2.6, "neighbours_there_Å": "O 1.90, O 2.07, O 2.17, O 2.34, Si 2.58", "guest_moves_Å": 2.5, "film's_largest_move_Å": 1.1}, {"top_eV": 2.97, "neighbours_at_the_top_Å": "O 1.84, O 2.17, O 2.29, Si 2.67, O 2.83", "next_site_eV": 2.44, "neighbours_there_Å": "O 1.84, O 2.25, O 2.30, O 2.33, Si 2.48, O 2.56, C 2.64", "guest_moves_Å": 2.0, "film's_largest_move_Å": 0.3, "lesser_sites_passed": 1}, {"top_eV": 3.67, "neighbours_at_the_top_Å": "O 1.86, O 2.20, Si 2.52, O 2.52, O 2.72, O 2.87", "next_site_eV": 3.37, "neighbours_there_Å": "O 1.91, O 2.14, O 2.15, O 2.40", "guest_moves_Å": 2.5, "film's_largest_move_Å": 0.9}], "film's_bonds_changed_at_the_end": {"broken": {"Si–Si": 1, "Si–O": 1}, "made": {"Si–O": 2}}, "lasting_change_in_the_film_eV": 0.0}}, "cell 2": {"search": "5 paths that a learned potential proposed, 293 pulls (40 of them drawing together atoms of the film that had lost a bond) and 18 bands met 143 sites and 21 converged saddles, in 11,231 force calls, of which the last 7,594 gained little or nothing.", "barrier_eV": {"r²SCAN": 3.81, "r²SCAN+rVV10": 3.86, "PBEsol": 3.51, "HSE06": 3.88, "DD-PBE0": 4.24}, "r²SCAN": {"lowest_site": {"film's_bonds_changed": {"broken": {"Si–C": 1, "Si–O": 1}}, "neighbours_Å": "O 1.86, O 2.17, O 2.18, O 2.28, C 2.30, O 2.38", "guest's_Bader_charge_e": 2.02, "cell's_moment_μB": 0, "highest_filled_level": {"over_the_film's_valence_edge_eV": -0.08, "share_on_the_guest": 0.08}, "lowest_empty_level": {"over_the_film's_valence_edge_eV": 3.18, "share_on_the_guest": 0.06}, "film's_strain_energy_eV": 7.26, "atoms_within_3.6_Å_of_the_guest_xyz": "O 1.29 -1.24 0.52; O -0.26 1.33 1.69; O -1.39 -1.59 -0.52; O 1.40 1.52 -0.95; C -0.52 0.22 -2.23; O -1.71 1.63 -0.33; Si -0.80 -1.53 -2.26; Si -1.14 2.50 0.87; Si -2.14 0.99 -1.83; Si 0.68 1.51 -2.51; Si 1.79 -2.77 0.47; Si 1.19 1.63 2.66; Si -3.04 -1.42 -0.11; O 2.03 2.38 1.48; Si 2.38 2.55 -0.11; O -3.14 -0.94 1.47"}, "highest_top": {"distance_from_the_lowest_site_Å": 5.0, "film's_bonds_changed_since_then": {"broken": {"Si–O": 2}, "made": {"Si–Si": 1, "Si–C": 1, "Si–O": 1}}, "neighbours_Å": "O 1.66, O 2.33, O 2.50, O 2.69", "guest's_Bader_charge_e": 1.86, "cell's_moment_μB": 0, "lowest_empty_level": {"over_the_film's_valence_edge_eV": 3.95, "share_on_the_guest": 0.73}, "film's_strain_energy_eV": 9.07, "atoms_within_3.6_Å_of_the_guest_xyz": "O -1.35 -0.21 0.93; O 1.20 -2.00 -0.01; O -0.76 0.84 -2.22; O 0.77 -0.96 -2.40; Si -0.80 -0.66 -2.80; O -1.52 -1.76 -1.88; Si 1.32 -2.26 -1.64; O -1.92 2.55 -0.91; Si -1.10 2.44 -2.32; O -3.26 0.29 -1.46"}, "hops": [{"top_eV": 1.73, "top_is": "the highest point of a pull or a band, as no saddle converged", "neighbours_at_the_top_Å": "O 1.93, O 1.98, O 2.19, C 2.31, O 2.33, O 2.92", "next_site_eV": 0.64, "neighbours_there_Å": "O 1.94, O 2.01, O 2.09, O 2.10, O 2.37, C 2.53", "guest_moves_Å": 1.4, "film's_largest_move_Å": 3.5, "lesser_sites_passed": 1}, {"top_eV": 2.72, "neighbours_at_the_top_Å": "O 1.85, O 2.05, O 2.14, O 2.25, O 2.42", "next_site_eV": 1.64, "neighbours_there_Å": "O 1.87, O 2.06, O 2.10, O 2.28, O 2.58, O 2.75", "guest_moves_Å": 1.6, "film's_largest_move_Å": 1.5, "lesser_sites_passed": 1}, {"top_eV": 3.38, "neighbours_at_the_top_Å": "O 1.80, O 1.88, O 2.91", "next_site_eV": 2.39, "neighbours_there_Å": "O 1.81, O 1.86, O 2.26, O 2.86", "guest_moves_Å": 2.7, "film's_largest_move_Å": 1.5, "lesser_sites_passed": 1}, {"top_eV": 3.81, "neighbours_at_the_top_Å": "O 1.66, O 2.33, O 2.50, O 2.69", "next_site_eV": 2.87, "neighbours_there_Å": "O 1.67, O 2.26, O 2.43, O 2.44, O 2.63", "guest_moves_Å": 5.1, "film's_largest_move_Å": 6.2, "lesser_sites_passed": 2}, {"top_eV": 3.49, "neighbours_at_the_top_Å": "O 1.67, O 2.23, O 2.50, O 2.58", "next_site_eV": 1.95, "neighbours_there_Å": "O 1.80, O 2.15, O 2.20, O 2.45, O 2.62", "guest_moves_Å": 3.0, "film's_largest_move_Å": 1.9, "lesser_sites_passed": 2}, {"top_eV": 3.15, "neighbours_at_the_top_Å": "O 1.91, O 2.02, O 2.09, O 2.21, O 2.38", "next_site_eV": 2.84, "neighbours_there_Å": "O 1.84, O 2.10, O 2.14, O 2.18, O 2.29, O 2.39", "guest_moves_Å": 2.2, "film's_largest_move_Å": 1.4}], "film's_bonds_changed_at_the_end": {"broken": {"Si–O": 3}, "made": {"Si–O": 3, "Si–Si": 1, "Si–C": 1}}, "lasting_change_in_the_film_eV": 7.54}}, "cell 3": {"search": "10 paths that a learned potential proposed, 251 pulls (79 of them drawing together atoms of the film that had lost a bond) and 13 bands met 183 sites and 41 converged saddles, in 12,920 force calls, of which the last 7,894 gained little or nothing.", "barrier_eV": {"r²SCAN": 3.66, "r²SCAN+rVV10": 3.73, "PBEsol": 3.49, "HSE06": 3.81, "DD-PBE0": 4.08}, "r²SCAN": {"lowest_site": {"film's_bonds_changed": {"broken": {"Si–C": 2}}, "neighbours_Å": "O 2.18, C 2.22, C 2.26, O 2.27, O 2.53, O 2.95", "guest's_Bader_charge_e": 1.97, "cell's_moment_μB": 0, "highest_filled_level": {"over_the_film's_valence_edge_eV": -0.36, "share_on_the_guest": 0.09}, "lowest_empty_level": {"over_the_film's_valence_edge_eV": 2.95, "share_on_the_guest": 0.81}, "film's_strain_energy_eV": 4.11, "atoms_within_3.6_Å_of_the_guest_xyz": "O 1.57 -0.60 1.40; C 0.20 2.07 0.78; C -2.25 -0.03 0.17; O -0.70 -1.98 0.85; O -1.10 1.65 -1.56; Si -2.30 0.46 -1.59; O 1.70 -2.35 -0.56; Si -1.07 2.80 -0.32; Si -2.37 -1.71 0.76; O -1.54 -0.75 -2.50; Si 2.14 -2.11 0.99; Si -0.25 1.98 2.56; Si -2.85 1.26 1.37; Si 1.83 2.88 0.66; O 0.57 0.79 3.34; O -1.82 1.48 2.64"}, "highest_top": {"distance_from_the_lowest_site_Å": 6.0, "film's_bonds_changed_since_then": {"broken": {"Si–C": 1, "Si–O": 1}, "made": {"Si–Si": 1, "Si–C": 2}}, "neighbours_Å": "O 1.80, O 2.12, O 2.80", "guest's_Bader_charge_e": 1.96, "cell's_moment_μB": 0.0, "guest's_Hirshfeld_moment_μB": 0.36, "lowest_empty_level": {"over_the_film's_valence_edge_eV": 1.61, "share_on_the_guest": 0.59}, "film's_strain_energy_eV": 6.54, "atoms_within_3.6_Å_of_the_guest_xyz": "O 1.04 1.02 -1.06; O -1.53 0.47 1.39; O -1.13 -1.98 1.62; Si -2.40 -0.96 1.48; O -3.04 -1.02 0.02; Si 1.10 1.69 -2.63; O 1.39 -2.59 1.59; O -0.52 1.63 -2.96; Si 0.16 -2.21 2.67"}, "hops": [{"top_eV": 3.37, "neighbours_at_the_top_Å": "O 1.92, O 1.99, O 2.05, O 2.32, C 2.50, O 2.76", "next_site_eV": 1.51, "neighbours_there_Å": "O 1.90, O 2.09, O 2.46, Si 2.65", "guest_moves_Å": 3.7, "film's_largest_move_Å": 2.9, "lesser_sites_passed": 4}, {"top_eV": 3.66, "neighbours_at_the_top_Å": "O 1.80, O 2.12, O 2.80", "next_site_eV": 0.75, "neighbours_there_Å": "O 1.93, O 1.94, O 1.95, O 2.39, O 2.50", "guest_moves_Å": 4.0, "film's_largest_move_Å": 1.6, "lesser_sites_passed": 5}, {"top_eV": 2.28, "neighbours_at_the_top_Å": "O 1.88, O 1.95, O 2.03, O 2.77", "next_site_eV": 0.98, "neighbours_there_Å": "O 1.86, O 2.10, O 2.21, O 2.24, O 2.33, C 2.81", "guest_moves_Å": 2.4, "film's_largest_move_Å": 1.9, "lesser_sites_passed": 1}, {"top_eV": 3.36, "neighbours_at_the_top_Å": "O 2.25, O 2.37, O 2.54, O 2.57", "next_site_eV": 2.25, "neighbours_there_Å": "O 1.89, O 2.15, O 2.29, O 2.41, O 2.48, Si 2.54", "guest_moves_Å": 5.6, "film's_largest_move_Å": 2.4, "lesser_sites_passed": 6}, {"top_eV": 3.45, "neighbours_at_the_top_Å": "O 2.17, O 2.31, O 2.38, O 2.42, O 2.60", "next_site_eV": 1.98, "neighbours_there_Å": "O 1.95, O 2.33, O 2.36, O 2.37, O 2.40, Si 2.49, O 2.52", "guest_moves_Å": 1.8, "film's_largest_move_Å": 1.2}, {"top_eV": 3.55, "neighbours_at_the_top_Å": "O 2.12, O 2.36, O 2.48, O 2.54, O 2.55, Si 2.62, O 2.72", "next_site_eV": 1.37, "neighbours_there_Å": "O 1.88, O 2.29, O 2.46, O 2.56, Si 2.67", "guest_moves_Å": 3.0, "film's_largest_move_Å": 0.8, "lesser_sites_passed": 1}], "film's_bonds_changed_at_the_end": {"broken": {"Si–O": 1}, "made": {"Si–C": 2}}, "lasting_change_in_the_film_eV": -2.81}}}, "doubts": ["Some of these results are doubtful; see the notes after them."], "notes_on_the_results": {"doubts": ["In cell 2 the guest leaves the film damaged, so a lower way probably exists, which may be a collective one.", "In cell 3 the single points put the barrier far from the search's own, so an electronic state probably differs."]}, "run_times": ["further relaxations at one charge, in r²SCAN at the searches' cutoff, in our DFT code, 3 runs (117 atoms): 87 to 113 s each on one H100.", "a stretch of the search for hops, in r²SCAN at the searches' cutoff, in our DFT code, 6 runs (117 atoms): 508 to 1,501 s each on one H100.", "searches for saddles and their ends with a learned potential, and not DFT, 6 runs (117 atoms): 452 to 604 s each on one shared H100.", "saddles from proposed paths, in r²SCAN at the searches' cutoff, in our DFT code, 3 runs (117 atoms): 84 to 307 s each on one H100.", "bands that could complete a lower chain, in r²SCAN at the searches' cutoff, in our DFT code, 3 runs (117 atoms): 52 to 87 s each on one H100.", "single points in r²SCAN, with the search for lower states, in our DFT code, 11 runs (116 to 117 atoms): 170 to 1,554 s each on 8 vCPUs (AMD EPYC 9755).", "single points in r²SCAN, then r²SCAN+rVV10, then PBEsol, with the search for lower states, in our DFT code, 8 runs (117 atoms): 196 to 890 s each on 8 vCPUs (AMD EPYC 9755).", "single points in HSE06, then DD-PBE0, with the search for lower states, in our DFT code, 8 runs (117 atoms): 29 to 46 s each on one H100.", "relaxations of the film with the guest taken out, in r²SCAN at the searches' cutoff, in our DFT code, 3 runs (116 atoms): 222 to 862 s each on 4 vCPUs (AMD EPYC 9755)."]}